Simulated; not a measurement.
{"formula": "MnFe2Ru", "space_group": "I4/mmm", "property": "relaxed structure and formation energy", "method": {"name": "r²SCAN", "program": "dft", "known_error": "On magnetic metals in our tests, it missed measured formation enthalpies by 0.08 eV per atom and volumes by 2% on average. Its competing phases and elements may have used any of our builds. Put on one zero, their energies agreed within 0.13 meV per atom in nine of ten, but about one magnetic run in fifty ended in another state."}, "notes": ["A learned potential took the relaxation's first steps, and DFT finished it. No distortion of lower symmetry was looked for, except any that an order of spins or orbitals brings, so the crystal may be unstable against one.", "The hull is built from a list of measured and predicted phases of these elements, in the same method. Most of those were relaxed by a learned potential and then loosely by DFT, which in a few left the potential's cell as it was.", "In our tests the cohesive energies of 22 transition metals missed by 0.4 eV per atom on average, and a compound carries its elements' errors in proportion.", "The states at the Fermi level are averaged over about 0.1 eV.", "The formation energy is relative to antiferromagnetic δ-Mn (lower in r²SCAN than its usual form), ferromagnetic bcc Fe and hcp Ru.", "Our list of phases has no other structure of this formula, so none was compared.", "r²SCAN puts the magnetic metals Cr, Fe and Co too low in energy beside many of their compounds, so one that has been made can seem unstable, most of all where that element is among its competing phases. In our tests, the formation energies of CoSb, Co₂P, Zr₂Co, HfCo₂, FeGe, FeSi and Cr₃Si lay about 0.1 to 0.2 eV per atom above measured ones, but those of Pt's alloys with Cr or Fe (CrPt₃, FePt, FePt₃ and Fe₃Pt) lay about as far below.", "r²SCAN can give a metal moments that are too large, or that the real one lacks, and can choose the wrong order."], "values": {"formation_energy_eV_per_atom": 0.046, "energy_above_hull_meV_per_atom": 107, "cohesive_energy_eV_per_atom": 4.67, "band_gap_eV": 0.0, "states_at_fermi_level_per_eV_per_atom": 0.84, "unenhanced_sommerfeld_coefficient_mJ_per_K2_per_mol_of_atoms": 1.99, "density_g_per_cm3": 8.69, "volume_Å3_per_atom": 12.79, "magnetic_order": "ferrimagnetic", "kind_of_order_is_decided_in_this_method": true, "net_moment_μB_per_formula_unit": 2.51, "dimensions_of_bonding": 3, "is_polar": false, "nearest_neighbours_Å": {"Fe–Fe": 2.6, "Mn–Ru": 2.6}, "neighbours": {"Mn": "4 Ru at 2.60 Å and 8 Fe at 2.64 Å [cuboctahedron]", "Fe": "4 Fe at 2.60 Å, 4 Mn at 2.64 Å and 4 Ru at 2.64 Å [cuboctahedron]", "Ru": "4 Mn at 2.60 Å and 8 Fe at 2.64 Å [cuboctahedron]"}, "shortest_distances_of_other_pairs_Å": {"Mn–Mn": 3.68, "Ru–Ru": 3.68}, "lowest_mixture_of_other_formulas": [{"formula": "MnRu", "space_group": "Pm-3m", "share_of_atoms": 0.5, "formation_energy_eV_per_atom": -0.122, "structure_is_by_analogy": true}, {"formula": "Fe", "share_of_atoms": 0.5}], "energy_above_that_mixture_meV_per_atom": 107}, "structure": {"cell": {"a": 3.683, "c": 7.547}, "sites": [["Mn", "2a", 0, 0, 0], ["Fe", "4d", 0, 0.5, 0.25], ["Ru", "2b", 0, 0, 0.5]], "relaxed_in": "r²SCAN", "before_relaxation": {"source": "a calculated one from the Alexandria database", "space_group": "I4/mmm", "cell": {"a": 3.63, "c": 7.375}, "sites": [["Mn", "2a", 0, 0, 0], ["Fe", "4d", 0, 0.5, 0.25], ["Ru", "2b", 0, 0, 0.5]]}}, "run_times": {"relaxation_and_ground_state": ["The learned potential PET-OMat, first guess at the structure, which DFT may not use (4 atoms): 11 s on 4 vCPUs (AMD EPYC).", "r²SCAN single point, 17 runs (spin-polarised): from 5 s (4 atoms, 200 k-points) to 30 s (8 atoms, 968 k-points) on 4 vCPUs (AMD EPYC), summing to 3.8 min.", "r²SCAN single point, 3 runs (8 atoms, spin-polarised, light settings): from 9 s (432 k-points) to 12 s (512 k-points) on 16 vCPUs (AMD EPYC), summing to 32 s.", "r²SCAN relaxation, 6 runs (4 atoms, spin-polarised): from 8 s (9×9×9 k-mesh, 4 steps) to 34 s (800 k-points, 14 steps) on 4 vCPUs (AMD EPYC), summing to 1.8 min.", "r²SCAN relaxation, 8 runs (spin-polarised): from 11 s (4 atoms, 16×16×16 k-mesh, 5 steps) to 27 s (8 atoms, 384 k-points, 12 steps) on 16 vCPUs (AMD EPYC), summing to 2.2 min.", "r²SCAN single point with band energies (4 atoms, 3,888 k-points, bands at 336 k-points, spin-polarised): 15 s on 16 vCPUs (AMD EPYC).", "Together these used 71 vCPU-minutes."]}}